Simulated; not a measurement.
{"formula": "Rb2NpSnTe4", "space_group": "P2/m", "property": "magnetic ground state among collinear orders", "method": {"name": "r²SCAN+rVV10", "program": "dft", "known_error": "On compounds of Ce, Yb and the actinides in our tests, it told rightly whether a magnet has a net moment or is an antiferromagnet in 29 of 41, and gave moments to 30 of 43 that have no magnetic order."}, "notes": ["The moments are spins alone, and a site's is that within a sphere whose radius is about 0.4 of its atom's shortest bond.", "A label such as Te1 counts that element's sites, in the structure's order.", "The values with spin–orbit coupling rest on a further run, with no atom moved and the spins started along c. All the others leave it out. A small change in an actinide's spin doesn't show that the coupling matters little.", "A partly filled 5f shell has several states in r²SCAN, and a calculation can end in one that is up to 0.1 eV per atom above the lowest, with another gap and another ranking of the magnetic orders.", "The moments on neptunium are the spins alone, without the orbital moment, which opposes the spin and is usually as large or larger. The real moments on neptunium, and their order, may be quite different, or they may vanish."], "caution": "Some of these results are doubtful; see the notes after them.", "structure": {"cell": {"a": 8.008, "b": 4.573, "c": 8.68, "beta": 107.11}, "sites": [["Rb", "1a", 0, 0, 0], ["Rb", "1e", 0.5, 0.5, 0], ["Np", "1f", 0, 0.5, 0.5], ["Sn", "1g", 0.5, 0, 0.5], ["Te", "2m", 0.2267, 0, 0.6992], ["Te", "2n", 0.2552, 0.5, 0.301]], "relaxed_in": "r²SCAN+rVV10", "starting_structure": "a calculated one from the Alexandria database"}, "values": {"magnetic_order": "antiferromagnetic", "kind_of_order_is_decided_in_this_method": true, "net_moment_μB_per_formula_unit": 0.0, "site_moments_μB": {"Np": [3.38, -3.38], "Te1": [0.08, -0.08], "Te2": [0.07, -0.07]}, "with_spin_orbit": {"sizes_of_spin_moments_μB": {"Np": 3.19}}, "without_it_on_the_same_k_points": {"sizes_of_spin_moments_μB": {"Np": 3.38}}, "list_of_orders": [{"order": "the ground state's order (spins opposed in none of the Np–Np pairs at 4.57 Å, all at 8.02 Å and all at 8.68 Å)", "energy_meV_per_magnetic_atom": -8.5}, {"order": "spins opposed in none of the Np–Np pairs at 4.57 Å, all at 8.02 Å and none at 8.68 Å", "energy_meV_per_magnetic_atom": -7.9}, {"order": "spins opposed in all of the Np–Np pairs at 4.57 Å, all at 8.02 Å and none at 8.68 Å", "energy_meV_per_magnetic_atom": -4.2}, {"order": "spins opposed in all of the Np–Np pairs at 4.57 Å, all at 8.02 Å and all at 8.68 Å", "energy_meV_per_magnetic_atom": -3.9}, {"order": "parallel spins", "energy_meV_per_magnetic_atom": 0}]}, "ground_state": {"method": "r²SCAN+rVV10", "program": "dft", "energy_above_hull_meV_per_atom": 43}, "notes_on_the_results": {"notes": ["By their coarse meshes of k-points, the list's energies can be several meV off.", "Spins are parallel out to 4.57 Å, and opposed in all of the Np–Np pairs at 8.01 Å and in all at 8.68 Å. The spins form alternating (1 0 −1) layers, 6.7 Å apart.", "This is the lowest state found from eight collinear starts. The list's distances and energies, per Np, are from rougher runs with fewer k-points, on the structure relaxed from parallel spins. With the two compared states relaxed and with the full k-points, this state lies 8.4 meV per Np below parallel spins. The list leaves out further states, from −0.8 up.", "In r²SCAN+rVV10, a gap as narrow as this crystal's is often half the real one, or less."]}}